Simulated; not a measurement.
{"formula": "IrGeP", "space_group": "Pmn2_1", "property": "dielectric response", "method": {"name": "r²SCAN perturbation theory, at 0 K", "program": "dft"}, "notes": ["The indices and the reflectance, at normal incidence, hold well below the gap and above the vibrations, and the polarisability is by Clausius and Mossotti's relation. A single permittivity is a mean over directions, and the single index and the reflectance follow from the mean electronic permittivity. The principal indices are listed lowest first, and the birefringence is their spread.", "Tensors have x along a and y in the plane of a and b, and a Born tensor is that of the atom at its site's listed position, with a row for each direction of the field.", "The listed frequencies are harmonic, at Γ and transverse, with each degenerate set given once. Stability away from Γ wasn't calculated.", "The static permittivity is for a cell that keeps its shape, so it leaves out any part from a piezoelectric strain.", "The values leave out spin–orbit coupling."], "caution": "Some of these results are doubtful; see the notes after them.", "values": {"static_permittivity": 29.1, "electronic_permittivity": 19.8, "ionic_permittivity": 9.26, "refractive_index": 4.45, "principal_refractive_indices": [4.111, 4.396, 4.813], "birefringence": 0.702, "reflectance_below_the_gap": 0.401, "electronic_polarisability_Å3_per_formula_unit": 9.83, "static_permittivity_tensor": [[32.3, 0, 0], [0, 26.1, 0], [0, 0, 28.8]], "electronic_permittivity_tensor": [[16.9, 0, 0], [0, 19.3, 0], [0, 0, 23.2]], "born_charges_e": [{"site": "Ir", "mean": -5.07, "tensor": [[-5.89, 0, 0], [0, -5.07, 0.26], [0, 1.49, -4.24]]}, {"site": "Ge", "mean": 2.8, "tensor": [[2.96, 0, 0], [0, 2.93, 0.07], [0, -0.19, 2.51]]}, {"site": "P", "mean": 2.27, "tensor": [[2.93, 0, 0], [0, 2.14, 0.01], [0, -0.07, 1.74]]}], "infrared_active_frequencies_cm-1": [135, 144, 148, 193, 202, 247, 263, 291, 376, 401, 416, 457], "permittivity_that_each_adds": [3.54, 0.37, 0.05, 0.79, 1.34, 0.49, 0.68, 1.59, 0.19, 0.03, 0.09, 0.09], "other_optical_frequencies_cm-1": [117, 132, 278], "highest_polar_longitudinal_frequency_cm-1": 461}, "structure": {"cell": {"a": 2.904, "b": 5.388, "c": 6.101}, "sites": [["Ir", "2a", 0, 0.2265, 0], ["Ge", "2a", 0, 0.4099, 0.3724], ["P", "2a", 0, 0.0816, 0.6323]], "relaxed_in": "r²SCAN", "starting_structure": "a calculated one from the Alexandria database"}, "ground_state": {"method": "r²SCAN", "program": "dft", "energy_above_hull_meV_per_atom": 10, "magnetic_order": "none"}, "notes_on_the_results": {"notes": ["The k-mesh may be coarse for the vibrations. It wasn't refined further, since a small error in their forces would change the static permittivity by under 4%.", "The least direct gap is only 0.69 eV in r²SCAN, whose gaps are usually too narrow, so the electronic permittivity and the figures that grow with it may be too large. In our tests r²SCAN's ε∞ was 7% above measurement in GaAs, but 29% in Cu₂O, whose band edge has d states.", "Of the 9.26 that the ions add to the mean permittivity, 3.54 comes from the vibration at 135 cm⁻¹ (kinetic energy 75% Ge and 23% Ir), 1.59 from that at 291 cm⁻¹ (88% P and 12% Ir) and 1.34 from that at 202 cm⁻¹ (68% Ge and 25% Ir). The polar vibrations' mean frequency, weighted by what each adds and taken over inverse squares, is 173 cm⁻¹.", "The lowest optical vibration's kinetic energy is 100% Ge, and the highest one's 92% P.", "With so narrow a gap the electronic permittivity can be far off.", "The remaining notes are on the crystal's structure and ground state.", "In r²SCAN, a gap as narrow as this crystal's is often half the real one, or less."], "on_the_method": {"known_error": "In our tests against measurements, in r²SCAN, electronic permittivities over 5, in transition metals' compounds, were typically 16% too high (12 crystals), and static ones from 20 to 40 were 16% off (20, mostly measured at room temperature)."}}, "run_times": {"this_property": ["r²SCAN DFPT Γ-point phonons, permittivity and Born charges with their ground state (6 atoms, 396 k-points, 1,620-point k-mesh for the density and further k-points of its own for the field's response): 89 s on 16 vCPUs (AMD EPYC)."]}}